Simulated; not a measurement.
{"formula": "Ti4Nb3Al", "space_group": "P4/mmm", "property": "a calculation that gave no result", "of": {"calculation": "magnetocrystalline anisotropy", "settings": {"functional": "r2SCAN", "self-consistent": false}}, "method": {"name": "magnetocrystalline anisotropy, for the crystal as relaxed in r²SCAN", "program": "dft"}, "notes": ["The remaining notes are on the crystal's structure and ground state.", "r²SCAN can give a metal moments that are too large, or that the real one lacks, and can choose the wrong order."], "structure": {"cell": {"a": 4.587, "c": 6.551}, "sites": [["Ti", "4i", 0, 0.5, 0.247], ["Nb", "1a", 0, 0, 0], ["Nb", "1b", 0, 0, 0.5], ["Nb", "1c", 0.5, 0.5, 0], ["Al", "1d", 0.5, 0.5, 0.5]], "relaxed_in": "r²SCAN", "starting_structure": "a calculated one from the Alexandria database"}, "ground_state": {"method": "r²SCAN", "program": "dft", "energy_above_hull_meV_per_atom": 58, "magnetic_order": "antiferromagnetic"}, "notes_on_the_results": {"notes": ["The anisotropy is not settled, since the spins' response to spin–orbit coupling could not be solved."]}, "run_times": {"this_calculation": ["r²SCAN single point with force-theorem magnetic anisotropy, stopped by an error (8 atoms, 256 k-points, spin-polarised): 37 s on 16 vCPUs (AMD EPYC)."]}}